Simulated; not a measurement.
{"material": "amorphous Si₆₂B₃₈ oxynitride with 30% N", "nominal_atomic_percent": {"B": 14.76, "N": 18.34, "O": 42.8, "Si": 24.09}, "how_its_cells_were_made": "The learned potential PET-MAD-S 1.6 cooled 6 melts of about 102 atoms (starting temperature 4200 to 4400 K) at 110 to 120 K/ps, with its pressure corrected to DFT's, to 45% of their starting temperature, and then to 300 K in a few ps. VASP, in r²SCAN+rVV10 without spin, then relaxed each glass's atoms and volume at 0 K. Springs kept the hot anions from pairing. So fast a quench leaves more disorder than a real glass has, and the composition may really crystallise or unmix.", "caution": "Some of these results are doubtful; see the notes after them.", "cell": "Number 6 of 6. One cell's values scatter about the glass's.", "atoms_in_the_cell": {"B": 15, "N": 19, "O": 44, "Si": 25}, "structure": {"method": "A learned potential's quench, last relaxed in r²SCAN+rVV10 by our DFT code.", "cubic_cell_side_angstrom": 11.04, "positions_angstrom": {"B": [[3.25, 10.6, 4.46], [8.64, 4.3, 0.38], [1.07, 9.5, 3.71], [5.59, 0.34, 8.13], [0.64, 5.13, 7.48], [10.23, 3.42, 5.35], [1.82, 5.29, 2.01], [4.43, 8.8, 10.39], [9.67, 5.72, 4.89], [2.45, 3.47, 7.15], [5.75, 3.14, 4.01], [0.84, 10.99, 8.38], [10.92, 4.15, 1.13], [2.0, 7.67, 2.41], [0.15, 4.52, 3.52]], "N": [[7.33, 4.03, 7.37], [8.88, 4.27, 9.99], [2.89, 2.29, 7.32], [4.82, 9.18, 0.7], [3.8, 0.14, 5.66], [8.14, 8.56, 9.74], [6.74, 5.93, 9.62], [7.14, 7.48, 0.9], [3.0, 8.91, 10.02], [0.87, 10.89, 9.8], [0.56, 8.93, 0.6], [9.22, 4.45, 5.36], [8.28, 9.11, 4.98], [1.49, 6.6, 1.56], [0.74, 4.35, 2.22], [1.98, 4.78, 6.97], [2.5, 10.67, 1.22], [5.85, 1.36, 7.08], [6.07, 8.16, 5.2]], "O": [[10.47, 0.33, 1.01], [6.58, 9.41, 2.77], [4.97, 2.12, 4.43], [9.08, 6.85, 5.37], [2.03, 7.27, 5.84], [5.06, 5.63, 0.9], [6.62, 10.82, 8.85], [7.46, 4.77, 0.88], [9.73, 0.23, 5.43], [9.04, 0.09, 9.91], [0.0, 4.25, 8.29], [10.44, 2.51, 6.32], [1.14, 8.22, 3.33], [1.2, 6.87, 9.95], [4.07, 10.32, 3.39], [6.75, 2.86, 9.32], [7.12, 10.3, 0.39], [3.05, 4.97, 2.5], [6.42, 11.01, 4.82], [9.58, 3.88, 1.31], [7.36, 7.56, 7.44], [5.1, 6.36, 3.41], [4.31, 5.96, 5.9], [9.91, 6.86, 0.22], [0.03, 6.31, 7.1], [10.66, 0.31, 7.84], [4.28, 0.03, 8.31], [5.41, 3.86, 2.91], [0.37, 4.37, 10.9], [1.88, 10.32, 4.38], [10.59, 2.16, 9.95], [6.85, 5.87, 5.42], [9.14, 9.04, 1.41], [3.25, 8.13, 2.35], [8.41, 1.49, 7.49], [1.12, 8.46, 7.99], [1.85, 10.84, 7.49], [6.88, 3.38, 4.75], [5.41, 8.27, 9.49], [10.71, 9.97, 3.37], [3.2, 6.86, 8.16], [10.69, 5.74, 3.96], [0.11, 3.44, 4.35], [10.87, 8.82, 5.74]], "Si": [[10.48, 3.75, 9.71], [7.41, 4.4, 9.07], [4.64, 5.18, 2.4], [0.68, 7.76, 6.61], [2.19, 7.79, 9.04], [10.48, 0.62, 10.41], [3.18, 0.63, 7.21], [7.69, 7.65, 5.81], [5.43, 6.64, 4.94], [7.06, 2.35, 7.77], [0.49, 7.24, 0.32], [6.41, 9.07, 1.21], [7.71, 10.25, 9.93], [6.54, 5.99, 0.33], [9.8, 1.12, 6.78], [10.53, 9.84, 1.56], [7.57, 4.42, 5.76], [9.81, 9.76, 4.92], [8.68, 7.94, 0.26], [6.72, 9.5, 4.36], [6.86, 7.59, 9.01], [5.31, 0.93, 5.48], [2.94, 6.21, 6.69], [1.86, 9.96, 10.92], [3.63, 9.7, 1.9]]}}, "density": {"method": "The volume that VASP's r²SCAN+rVV10 gave after the learned potential's quench.", "known_error": "It was 4% from the measured density (root mean square) in 45 oxide glasses and dense films.", "g_per_cm3": 2.26}, "thermal_conductivity": {"method": "Calculated by the harmonic theory of Allen and Feldman, in r²SCAN+rVV10 without spin, by our plane-wave PAW DFT code. That relaxed the cell's atoms again at its volume, to 0.003 eV/Å, and found its force constants by perturbation theory, at 500 eV and Γ. They were interpolated to 4×4×4 wavevectors, with the long-ranged forces of the Born charges. A mode's diffusivity sums its couplings to the others by the heat flux, and we gave that sum's delta function a Gaussian's standard deviation of 1.8 meV, which is four spacings of the lower half of the modes. The modes have Bose–Einstein statistics, and the structure is frozen at every temperature. Anharmonicity, the long free paths of sound waves, any electrons' heat and a film's interfaces are left out.", "known_error": "It usually reads low, and it failed its check on films. For about 55 bulk oxide glasses at room temperature, it gave a median 0.8 of the measured value, and 0.65 to 1.1 for eight in ten. About a quarter of those were measured as diffusivities, which we multiplied by our own heat capacities. For 19 oxide and nitride films the median was 0.8 too, but that range was 0.5 to 1.6, and it predicted the changes between one laboratory's films no better than assuming none. In–Zn and In–Ga–Zn oxides read 0.45 to 0.75, and no oxide of Hf or Zr could be checked. Other temperatures are nearly unchecked, and the cold values can be much lower still, as Si₃N₄'s was at 100 K.", "at_300_k_w_per_m_k": 0.931, "along_x_y_and_z_at_300_k_w_per_m_k": [0.992, 0.852, 0.949], "by_temperature_w_per_m_k": {"100 K": 0.411, "150 K": 0.601, "200 K": 0.742, "250 K": 0.849, "300 K": 0.931, "400 K": 1.05, "500 K": 1.12, "600 K": 1.17}}, "dielectric_response": {"method": "Perturbation theory in r²SCAN+rVV10 by our DFT code, on a shifted 2×2×2 mesh, with the ions' part from the harmonic modes at Γ. One soft mode can dominate that part in a cell.", "known_error": "These weren't themselves checked against measurements. In 356 oxide cells both constants were a median 2% above those of a method in VASP, whose static constant erred by about 25% against measured oxides. That one was 1.6 to 1.8 times too high for five of nine films with much La or Zr, and only 0.4 to 0.6 of the four highest measured constants, those of Nb₂O₅, SrTa₂O₆, LaLuO₃ and a bismuth borate.", "electronic_dielectric_constant": 2.56, "static_dielectric_constant": 4.8, "mean_born_charges_e": {"B": 2.14, "N": -1.99, "O": -1.72, "Si": 3.26}}, "notes_on_the_results": {"caution": ["In this cell, as last relaxed in r²SCAN+rVV10 by our DFT code, boron has only two neighbours within 2 Å at 1 of 15 sites. The learned potential's fast quench often leaves such atoms, which a real glass needn't have. In r²SCAN+rVV10, cells with them typically have a harmonic mode at 1,800 to 2,100 cm⁻¹, which cells without them lack."]}, "run_times": ["r²SCAN+rVV10 relaxation, perturbation theory with a field and Allen–Feldman sums in our DFT code (103 atoms): 379 s on 16 vCPUs (AMD EPYC)."]}